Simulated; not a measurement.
{"formula": "Cu3TiF8", "space_group": "P1", "property": "relaxed structure and formation energy", "method": {"name": "r²SCAN+U (U = 3 eV on Cu and 1.4 eV on Ti)", "program": "dft", "known_error": "On oxides, oxysalts and halides of mono- and divalent Cu in our tests, each left out of the fit of its elements' energies, it missed measured formation enthalpies by 0.02 eV per atom on average. Its competing phases and elements may have used any of our builds. Put on one zero, their energies agreed within 0.13 meV per atom in nine of ten, but about one magnetic run in fifty ended in another state."}, "notes": ["A learned potential took the relaxation's first steps, and DFT finished it. No distortion of lower symmetry was looked for, except any that an order of spins or orbitals brings, so the crystal may be unstable against one.", "The hull is built from a list of measured and predicted phases of these elements, in the same method. Most of those were relaxed by a learned potential and then loosely by DFT, which in a few left the potential's cell as it was.", "The energies of the metals with a U, and of O₂, F₂ and Cl₂, each have a shift that is fitted to measured formation enthalpies.", "In our tests on fluorides of Cr and Co, the method favoured the metal's higher valence by about 0.2 eV per metal atom, which bears on the energy above the hull.", "A label such as Cu1 counts that element's sites, in the structure's order.", "The formation energy is relative to Cu's fitted energy, Ti's fitted energy and F₂'s fitted energy.", "Our list of phases has no other structure of this formula, so none was compared.", "Its gap is called direct or indirect in the zone of the magnetic cell, which is twice as large as the crystal's primitive cell and folds its bands.", "In our tests on five chlorides and bromides, the gap in r²SCAN with a U was up to 1.5 eV too narrow. We have tested no fluoride, whose gap may be several eV too narrow.", "r²SCAN+U can choose the wrong magnetic order, or give one to a crystal that really has none.", "With a U, an order of the d orbitals can distort a crystal far more than it really does."], "caution": "Some of these results are doubtful; see the notes after them.", "values": {"formation_energy_eV_per_atom": -2.363, "energy_above_hull_meV_per_atom": 87, "band_gap_eV": 0.6, "gap_is_direct": false, "least_direct_gap_eV": 0.62, "density_g_per_cm3": 4.22, "volume_Å3_per_atom": 12.82, "magnetic_order": "antiferromagnetic", "kind_of_order_is_decided_in_this_method": false, "net_moment_μB_per_formula_unit": 0.0, "dimensions_of_bonding": 3, "is_polar": true, "nearest_neighbours_Å": {"Ti–F": 1.86, "Cu–F": 1.89}, "neighbours": {"Cu1": "6 F (4 at 1.90 to 2.00 and 2 at 2.25 to 2.28 Å) [CuF₆ octahedron, uneven bonds, angles 83 to 99°]", "Cu2": "4 F (2 at 1.89 to 1.93, 1 at 2.36 and 1 at 2.67 Å, the nearest two 177° apart) and 1 Cu at 2.64 Å [CuF₄, with angles of 72 to 177°; 1 more F at 2.78 Å]", "Cu3": "5 F at 1.95 to 2.42 Å and 1 Cu at 2.64 Å [1 more F at 2.78 Å]", "Ti": "6 F at 1.86 to 1.91 Å [TiF₆ octahedron, angles 85 to 96°]", "F1, F2 and F7": "1 Ti at 1.88 to 1.91 Å and 1 Cu at 1.89 to 2.00 Å (Ti–F–Cu 133 to 136°)", "F3": "3 Cu (1 at 1.93, 1 at 1.97 and 1 at 2.03 Å)", "F4 and F6": "1 Ti at 1.86 to 1.87 Å and 2 Cu at 2.25 to 2.42 Å", "F5": "1 Ti at 1.86 Å and 2 Cu at 2.18 and 2.67 Å", "F8": "3 Cu (1 at 1.90, 1 at 1.95 and 1 at 2.36 Å, the nearest two 140° apart)"}, "shortest_distances_of_other_pairs_Å": {"Cu–Ti": 3.3}, "lowest_mixture_of_other_formulas": [{"formula": "CuTiF6", "space_group": "P-1", "share_of_atoms": 0.667, "formation_energy_eV_per_atom": -2.969, "structure_is_from": "the Materials Project"}, {"formula": "CuF2", "space_group": "P2_1/c", "share_of_atoms": 0.25, "formation_energy_eV_per_atom": -1.878, "structure_is_from": "the Materials Project"}, {"formula": "Cu", "share_of_atoms": 0.083}], "energy_above_that_mixture_meV_per_atom": 87}, "structure": {"cell": {"a": 4.734, "b": 4.891, "c": 6.698, "alpha": 93.48, "beta": 92.81, "gamma": 95.65}, "sites": [["Cu", "1a", 0, 0, 0], ["Cu", "1a", 0.2538, 0.9104, 0.4058], ["Cu", "1a", 0.5556, 0.5203, 0.2684], ["Ti", "1a", 0.4768, 0.4835, 0.7754], ["F", "1a", 0.2117, 0.1643, 0.7847], ["F", "1a", 0.2256, 0.6322, 0.5899], ["F", "1a", 0.2647, 0.1871, 0.2118], ["F", "1a", 0.2845, 0.6512, 0.9796], ["F", "1a", 0.6274, 0.3282, 0.5493], ["F", "1a", 0.7143, 0.3356, 0.96], ["F", "1a", 0.7362, 0.8013, 0.7855], ["F", "1a", 0.8148, 0.8391, 0.2166]], "relaxed_in": "r²SCAN+U (U = 3 eV on Cu and 1.4 eV on Ti)", "before_relaxation": {"source": "a calculated one from the Alexandria database", "space_group": "C222", "cell": {"a": 5.329, "b": 10.127, "c": 6.398}, "sites": [["Cu", "2a", 0, 0, 0], ["Cu", "4k", 0.25, 0.25, 0.7714], ["Ti", "2d", 0, 0, 0.5], ["F", "4g", 0, 0.1936, 0], ["F", "4h", 0, 0.192, 0.5], ["F", "8l", 0.2441, 0.0212, 0.7108]]}}, "notes_on_the_results": {"notes": ["The crystal's relaxation began in space group C222 with 12 atoms in the primitive cell, and didn't keep that symmetry.", "Through its 6 F, Cu1 shares an edge with 1 Cu, and corners with 4 Cu (Cu–F–Cu 113 to 142°) and 4 Ti. Through its 4 F, Cu2 shares edges with 2 Cu, and corners with 1 Cu (Cu–F–Cu 118°) and 2 Ti. Through its 5 F, Cu3 shares edges with 1 Cu and 1 Ti, and corners with 5 Cu (Cu–F–Cu 113 to 142°) and 1 Ti. Through its 6 F, Ti shares an edge with 1 Cu, and corners with 7 Cu.", "The lowest calculated mixture of competing phases rests on the fitted energy of Cu, with which that metal's compounds are usually off by 0.1 eV for each of its atoms, and seldom by over 0.3. Alloys and other metal-rich compounds of Cu are left out in r²SCAN+U, and one of them might lower the mixture.", "The magnetic order is undecided, since a start with parallel spins from this structure ends lower.", "Against the structure on which the magnetic orders were first compared, the lowest one's relaxation strains the crystal by up to 22.5% and shifts atoms by up to 1.00 Å.", "Relaxed from the crystal's structure, a start with parallel spins ends as low or lower, so the magnetic order is in doubt.", "Occupations of the d shells' natural orbitals, out of 1 for each spin, with U = 3 eV on Cu and 1.4 eV on Ti: Cu3, majority 1.00 × 3, 0.99, 0.96 and minority 1.00 × 3, 0.98, 0.89; Cu2, majority 1.00 × 3, 0.99, 0.93 and minority 1.00 × 4, 0.91; Cu1, majority 1.00 × 3, 0.99 × 2 and minority 1.00 × 3, 0.99, 0.29; Ti, 0.26, 0.25, 0.16 × 2, 0.15 in both spins.", "The electrons with a U may settle in several states, and this is the lowest that a search found in this cell. The orbitals with a U have less symmetry than the starting structure, and the atoms were free to follow."]}, "run_times": {"relaxation_and_ground_state": ["The learned potential PET-MAD, first guess at the structure, which DFT may not use (12 atoms): 10 s on 4 vCPUs (AMD EPYC).", "r²SCAN+U single point, 22 runs (12 atoms): from 17 s (72 k-points, spin-polarised) to 39 s (60 k-points, spin-polarised) on 4 vCPUs (AMD EPYC), summing to 10 min.", "r²SCAN+U single point, 46 runs (spin-polarised): from 13 s (12 atoms, 144 k-points, light settings) to 3.0 min (24 atoms, 288 k-points) on 16 vCPUs (AMD EPYC), summing to 27 min.", "r²SCAN+U search for the lowest filling of the orbitals, 5 runs (spin-polarised, light settings): from 33 s (12 atoms, 3×3×3 k-mesh) to 2.5 min (12 atoms, 18 k-points) on 4 vCPUs (AMD EPYC), summing to 5.9 min.", "r²SCAN+U relaxation, 14 runs (spin-polarised): from 21 s (12 atoms, 240 k-points, 2 steps) to 13 min (24 atoms, 288 k-points, 25 steps) on 16 vCPUs (AMD EPYC), summing to 26 min.", "r²SCAN+U single point, 3 runs (spin-polarised): from 43 s (12 atoms, 160 k-points, light settings) to 61 s (12 atoms, 560 k-points) on 16 vCPUs (AMD EPYC), summing to 2.5 min.", "r²SCAN+U single point with band energies, 2 runs (24 atoms, 288 k-points, spin-polarised): 2.2 min (bands at 62 k-points) and 3.2 min (bands at 197 k-points) on 16 vCPUs (AMD EPYC).", "Together these used 17 vCPU-hours."]}}